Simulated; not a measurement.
{"formula": "Ca4GaSn", "space_group": "C2/c", "property": "Mössbauer parameters", "of": {"nucleus": "119Sn"}, "method": {"name": "r²SCAN", "program": "dft", "known_error": "In our tests its isomer shifts missed 27 measured ones by 0.12 mm/s on average, and its splittings were typically a quarter off, and too large for tin(II)."}, "notes": ["The parameters are for atoms at rest. Velocities are for the γ ray of 23.87 keV. The splitting has the sign of eQVzz, for the excited level's tabulated quadrupole moment Q of −132 mb (Stone, IAEA, INDC(NDS)-0833, 2021).", "The isomer shift is against CaSnO₃ or SnO₂, from the density at the nucleus by a straight line that is fitted to the measured shifts of 27 sites. How well it ranks similar crystals hasn't been tested.", "Spin–orbit coupling is left out, which can move the gradients at and beside Sn. In our tests it moved some heavy elements' by next to nothing, and Bi's in Bi₂Se₃ by over half."], "values": {"sites": {"Sn": {"isomer_shift_mm_per_s": 1.88, "quadrupole_splitting_mm_per_s": -1.15, "Vzz_1e21_V_per_m2": 13.6, "asymmetry": 0.33, "Vzz_axis": "at 57° to its shortest bond (to Ca)"}}}, "structure": {"cell": {"a": 9.783, "b": 14.162, "c": 6.63, "beta": 120.02}, "sites": [["Ca", "8f", 0.1225, 0.1716, 0.0795], ["Ca", "8f", 0.2041, 0.4426, 0.2791], ["Ga", "4e", 0, 0.0092, 0.25], ["Sn", "4e", 0, 0.6399, 0.25]], "relaxed_in": "r²SCAN", "starting_structure": "a calculated one from the Alexandria database"}, "ground_state": {"method": "r²SCAN", "program": "dft", "energy_above_hull_meV_per_atom": 58, "magnetic_order": "none"}, "notes_on_the_results": {"notes": ["By Löwdin's projections, Sn's valence shell holds 1.48 s and 3.74 p electrons, of which the p orbital along the axis of Vzz holds 1.18 electrons, and the two across it 1.28 each on average. These counts move charge from anions to cations, so they compare only between sites with like neighbours, and to about 0.03 electron. In our tests an imbalance of under 0.2 electron followed the gradient poorly. In a few test crystals an s electron was worth about +3.6 mm/s of shift, and a p electron −0.4."]}, "run_times": {"this_property": ["r²SCAN single point with electric field gradients, 2 runs (12 atoms): 18 s (240 k-points) and 30 s (480 k-points) on 16 vCPUs (AMD EPYC).", "r²SCAN single point (12 atoms, 240 k-points): 14 s on 16 vCPUs (AMD EPYC).", "Together these used 17 vCPU-minutes."]}}